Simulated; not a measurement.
{"formula": "WMo3", "space_group": "R-3m", "property": "plasma frequency and Fermi velocity", "method": {"name": "r²SCAN", "program": "The DFT code and BoltzTraP2 26.3.1", "known_error": "In our tests on 28 metals, its plasma frequencies missed the measured ones by 13% in the median and were mostly too high, most of all in the magnets Fe and FeSn, at 1.7 and 2.6 times the measured."}, "notes": ["BoltzTraP2 interpolated the bands from 371 irreducible k-points. The sums over the Fermi surface are at 300 K, without spin–orbit coupling. The plasma frequency is Drude's, unscreened. All electrons are taken to have one mean free path λ, which isn't calculated. Correlations that make electrons heavier are left out."], "structure": {"cell": {"a": 8.925, "c": 2.734}, "sites": [["W", "3a", 0, 0, 0], ["Mo", "9e", 0.5, 0, 0]], "relaxed_in": "r²SCAN", "starting_structure": "a calculated one from the Alexandria database"}, "values": {"plasma_frequency_eV": 8.16, "rms_fermi_velocity_1e5_m_per_s": 9.05, "resistivity_times_mean_free_path_1e-16_ohm_m2": 7.08, "lowest_plasma_frequency_eV": 8.12, "highest_plasma_frequency_eV": 8.23, "resistivity_times_mean_free_path_along_best_axis_1e-16_ohm_m2": 6.94, "resistivity_times_mean_free_path_along_worst_axis_1e-16_ohm_m2": 7.15}, "ground_state": {"method": "r²SCAN", "program": "dft", "energy_above_hull_meV_per_atom": 4, "magnetic_order": "none"}, "notes_on_the_results": {"notes": ["The plasma frequency is 8.12 eV in the ab plane and 8.23 along c, with a root mean square of 8.16.", "The resistivity times λ is 7.15 × 10⁻¹⁶ Ω m² in the ab plane and 6.94 along c, with a harmonic mean of 7.08."]}, "run_times": {"this_property": ["r²SCAN single point with band energies, 3 runs (4 atoms, 686 k-points): from 10 s (bands at 155 k-points) to 15 s (bands at 371 k-points) on 4 vCPUs (AMD EPYC), summing to 39 s.", "BoltzTraP2, band interpolation and Boltzmann transport, 2 runs (4 atoms, 8 bands): 14 s (371 irreducible k-points) and 15 s (155 irreducible k-points) on 4 vCPUs (Intel Xeon).", "Together these used 4.5 vCPU-minutes."]}}